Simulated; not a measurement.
{"formula": "Ag2CdGeS4", "space_group": "Pna2_1", "property": "Seebeck coefficient against doping and temperature", "of": {"carriers": "holes"}, "method": {"name": "Boltzmann equation at a constant relaxation time, on r²SCAN's bands with spin–orbit coupling", "program": "The DFT code and BoltzTraP2 26.3.1", "known_error": "In our only tests with gaps over 1 eV in r²SCAN, on three oxides and TiCoSb, whose gaps reach 2.2 eV, it fell short of all 14 measured coefficients, typically by a third. Our checks add no k-points between the lines that a note describes, so a value can occasionally be off by several times what they show, above all where many bands cross near an edge, as in a supercell."}, "notes": ["Each mass is that of one parabolic band with as many holes and the same conductivity or Seebeck coefficient.", "The values without an axis are for grains of all orientations side by side.", "While one sign of carrier conducts, the coefficient depends on how the relaxation time changes with energy, and not on its length. The second set of values has scattering in proportion to the density of states, which in doped crystals missed measurements by more, nearly always falling short, and sometimes had the wrong sign.", "Doping only moves the Fermi level in the static crystal's bands, which is crude at 10²¹ per cm³. Phonon drag and polarons are left out, and whether the crystal can be so doped or so heated isn't calculated.", "The remaining notes are on the crystal's structure and ground state.", "r²SCAN puts Cu's and Ag's filled d levels too high, so such a compound's gap is typically 0.6 to 1.1 eV too narrow, and can close."], "caution": "Some of these results are doubtful; see the notes after them.", "values": {"net_doping_per_cm3": [1e+18, 1e+19, 1e+20, 1e+21], "seebeck_coefficient_microvolt_per_K": {"300 K": [600, 403, 221, 83], "600 K": [711, 513, 318, 143], "900 K": [755, 566, 369, 180]}, "seebeck_coefficient_with_scattering_by_density_of_states_microvolt_per_K": {"300 K": [498, 304, 136, 21], "600 K": [620, 422, 230, 69], "900 K": [278, 483, 292, 112]}, "seebeck_coefficient_by_axis_microvolt_per_K": {"a": {"300 K": [580, 385, 206, 70], "600 K": [694, 496, 301, 129], "900 K": [740, 550, 353, 166]}, "b": {"300 K": [625, 428, 238, 89], "600 K": [723, 525, 328, 146], "900 K": [760, 572, 374, 182]}, "c": {"300 K": [606, 409, 225, 93], "600 K": [722, 524, 330, 154], "900 K": [766, 579, 382, 193]}}, "conductivity_over_relaxation_time_1e18_per_ohm_m_s": {"300 K": [0.017, 0.17, 1.6, 13], "600 K": [0.013, 0.13, 1.3, 10], "900 K": [0.0098, 0.097, 0.95, 8.3]}, "conductivity_over_relaxation_time_by_axis_1e18_per_ohm_m_s": {"a": {"300 K": [0.023, 0.22, 2.1, 14], "600 K": [0.015, 0.15, 1.4, 11], "900 K": [0.01, 0.1, 1.0, 8.5]}, "b": {"300 K": [0.014, 0.14, 1.4, 13], "600 K": [0.012, 0.12, 1.2, 11], "900 K": [0.0096, 0.095, 0.94, 8.4]}, "c": {"300 K": [0.014, 0.14, 1.4, 12], "600 K": [0.011, 0.11, 1.1, 9.9], "900 K": [0.0092, 0.091, 0.9, 8.1]}}, "undoped_seebeck_coefficient_microvolt_per_K": {"900 K": -625}, "undoped_seebeck_coefficient_with_scattering_by_density_of_states_microvolt_per_K": {"900 K": -692}, "undoped_seebeck_coefficient_by_axis_microvolt_per_K": {"a": {"900 K": -614}, "b": {"900 K": -627}, "c": {"900 K": -635}}, "undoped_conductivity_over_relaxation_time_1e18_per_ohm_m_s": {"900 K": 0.0028}, "undoped_conductivity_over_relaxation_time_by_axis_1e18_per_ohm_m_s": {"a": {"900 K": 0.0027}, "b": {"900 K": 0.0027}, "c": {"900 K": 0.0028}}, "undoped_carriers_of_each_sign_per_cm3": {"900 K": 2e+16}, "fermi_level_below_the_valence_band_top_eV": {"300 K": [-0.1, -0.04, 0.02, 0.13], "600 K": [-0.29, -0.17, -0.05, 0.1], "900 K": [-0.5, -0.32, -0.14, 0.05]}, "conductivity_mass_in_electron_masses": {"300 K": [1.7, 1.7, 1.7, 2.2], "600 K": [2.2, 2.2, 2.2, 2.7], "900 K": [2.9, 2.9, 3.0, 3.4]}, "seebeck_mass_in_electron_masses": {"300 K": [2.3, 2.3, 2.5, 2.9], "600 K": [2.7, 2.7, 2.7, 2.8], "900 K": [2.7, 2.7, 2.7, 2.7]}, "highest_power_factor_over_relaxation_time_1e10_W_per_m_K2_s": {"300 K": 10, "600 K": 22, "900 K": 27}, "doping_at_that_power_factor_per_cm3": {"300 K": 4e+20, "600 K": 7e+20, "900 K": 1e+21}, "seebeck_coefficient_at_that_power_factor_microvolt_per_K": {"300 K": 128, "600 K": 164, "900 K": 180}, "gap_of_these_bands_eV": 1.3}, "structure": {"cell": {"a": 13.821, "b": 8.041, "c": 6.639}, "sites": [["Ag", "4a", 0.0758, 0.2413, 0], ["Ag", "4a", 0.1604, 0.9995, 0.482], ["Cd", "4a", 0.1583, 0.4877, 0.4908], ["Ge", "4a", 0.0902, 0.7424, 0.9971], ["S", "4a", 0.0606, 0.2417, 0.615], ["S", "4a", 0.092, 0.7455, 0.6621], ["S", "4a", 0.164, 0.5132, 0.1074], ["S", "4a", 0.1648, 0.973, 0.1041]], "relaxed_in": "r²SCAN", "starting_structure": "a calculated one from the Materials Project"}, "ground_state": {"method": "r²SCAN", "program": "dft", "energy_above_hull_meV_per_atom": 0, "magnetic_order": "none"}, "notes_on_the_results": {"notes": ["The bands have a gap of 1.30 eV, against a gap of 1.32 eV without spin–orbit coupling.", "The sums count the calculated bands' states within 1.2 eV of the band edges, with BoltzTraP2's limit on the Fermi function's argument (fd._FD_XMAX) set to 60. For the second set, our script finds the mean squared velocity at each energy in bins of 0.005 meV, on up to eight randomly shifted k-meshes.", "BoltzTraP2 interpolated the bands from 368 k-points that symmetry leaves distinct, and misses further points near the edges by about 1 meV. The crystal's lattice planes lie up to 13.8 Å apart, so each k-point near a band edge was put on a line of 16 across the zone, at right angles to those planes. As a check, the sums were repeated with lines of half as many, and with a Fourier series that is smoother from one line to the next, each time with other random shifts. That changes the given tables of Seebeck coefficients and conductivities by 4% or less, with a coefficient's size taken as at least 86 μV/K and at most 500.", "At 900 K and light doping, the undoped crystal's own electrons and holes shrink the second set's values. Those values then hang on the gap.", "The undoped values hang on the gap, and the coefficient above all on the assumption that electrons and holes have the same relaxation time. At 900 K they hold only for a perfect crystal, since a real one's defects can outnumber so few carriers. At 300 and 600 K so few carriers cross the gap that they aren't given.", "The highest power factor is sought among the dopings of 10¹⁷ to 10²¹ per cm³ that give the coefficient the carriers' own sign, and leave the Fermi level within 0.5 eV of the gap. At 900 K it is still rising at one of those limits."]}, "run_times": {"this_property": ["r²SCAN+SOC single point with band energies, 4 runs (32 atoms, 18 k-points): from 47 s (bands at 4 k-points) to 2.8 min (bands at 52 k-points) on 16 vCPUs, summing to 7.3 min.", "r²SCAN+SOC single point with band energies, 3 runs (32 atoms, 18 k-points): from 11 min to 13 min (both of those: bands at 98 k-points) on 16 vCPUs (Intel Xeon), summing to 38 min.", "BoltzTraP2, band interpolation and Boltzmann transport, 3 runs (32 atoms, 44 bands): from 25 s to 38 s (both of those: 368 irreducible k-points) on 4 vCPUs (AMD EPYC), summing to 90 s.", "Together these used 12 vCPU-hours."]}}